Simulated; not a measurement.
{"fragment": "H", "formula": "H", "face": "Pt(111)", "about": "Part of a network of reactions for the thermal atomic layer deposition of Pt on itself. The slab was cut from the crystal at rev-vdW-DF2's lattice (a = 3.954 Å), and is 6.8 Å thick, with its lowest 50% of atoms held. In rev-vdW-DF2's tests of this slab with Cl, CO and an adatom, a finer k-mesh than the energies' moved an energy of adsorption by up to 0.02 eV (1.5%), a wider cell (where the site was the same) by 0.03 eV (1.7%), and more held layers by 0.04 eV (2.7%), where the percentages are of those energies' mean size.", "method": "Plane-wave PAW DFT. rev-vdW-DF2 made the structures and vibrations, from starts that learned potentials proposed, and r²SCAN+rVV10, optB88-vdW and RPBE are single points on those structures. optB88-vdW is close kin to rev-vdW-DF2, so their agreement shows little, and RPBE has no dispersion, so it binds large fragments too weakly. A star marks what is adsorbed. Each fragment is alone in its cell on a clean face, where a film that grows is crowded and rough. Energies are electronic, with no zero-point energy unless they say so. The slab is Pt76, with its lowest 38 atoms held, in a cell of 1.29 nm² by 22.5 Å, with a dipole correction. Its k-mesh is 2×2 shifted for structures and 3×3 shifted for energies, which are extrapolated from a Gaussian smearing of 0.2 eV. Each energy had a search for lower electronic states. rev-vdW-DF2's also tested for a magnet, and the other methods have spin only where it found one. Free molecules and solids were relaxed in rev-vdW-DF2 too, in cells and meshes of their own, and each method has one cutoff for them and the slab. Atoms count as bonded within 1.22 times the sum of their covalent radii plus 0.1 Å, and hollows of different stacking aren't told apart. Wavenumbers are with the slab held still, so by the reduced mass the stretch of a bond to one of its atoms is too low, by up to about half where that atom is much the lighter.", "search": "The learned potential PET-MAD relaxed 32 starts, which were made by docking it at random sites. Another learned potential relaxed 48 more starts. DFT relaxed 3 of the proposed structures.", "known_errors": ["Against 9 binding energies of H, O and small molecules on Ru, Rh and Ir, derived from measurements, the mean absolute error was 0.33 eV (29% of the mean size) in rev-vdW-DF2, 0.49 (43%) in r²SCAN+rVV10, 0.33 (29%) in optB88-vdW and 0.29 (25%) in RPBE. In rev-vdW-DF2, all of them were too strong. RPBE's error is mostly that of NH₃ and two alkanes, which it binds too weakly or not at all. In rev-vdW-DF2, 7 differences between them of over 0.2 eV (0.61 on average) were 25% off, and 100% had the right sign. So rev-vdW-DF2 missed our pass mark (0.2 eV and 25%, with differences under 50% off and 85% right in sign). Trends between faces are barely tested. No measured case had a halogen, a precursor or a large ligand, or was on Mo or a compound.", "A random 75 early fragments were searched again, about three times as hard and from another seed. In rev-vdW-DF2 that found a state over 0.1 eV lower (3% of a mean formation energy) in 6 of them, by at most 0.8 eV. The larger ones among them had had about 50 to 65 starts on PET-MAD, where later ones have 112."], "formation_energy_eV": {"reaction": "0.5 H2(g) → H*", "rev-vdW-DF2": -0.46, "r²SCAN+rVV10": -0.61, "optB88-vdW": -0.38, "RPBE": -0.3, "range": "0.31 eV, 71% of their mean size (0.23 eV without RPBE)", "signs": "agree"}, "in_rev-vdW-DF2": {"bonded": "H to 3 Pt", "bonds_to_the_slab_Å": {"H1–Pt(s)": [1.86, 1.87, 1.88]}, "bader_charge_e": -0.05, "work_function_eV": {"clean": 5.95, "with_it": 5.93}, "d_band_centre_of_the_bonded_atoms_when_clean_eV": -2.18, "largest_move_of_a_slab_atom_Å": 0.06, "wavenumbers_cm-1": "589 623 1019", "poses_and_their_eV_above_it_on_the_structures_mesh": [["H to 3 Pt", 0.0], ["H to 1 Pt", 0.01], ["H to 3 Pt", 0.06]], "structure_Å": "H1 0.00 0.00 0.89; Pt(s) -0.65 -1.52 0.04; Pt(s) -0.98 1.34 0.04; Pt(s) 1.66 0.20 0.04"}, "run_times": ["a search for a fragment's poses with the learned potential PET-MAD (77 atoms): 48 s on 16 vCPUs (Intel Xeon).", "relaxations with a learned potential, and not DFT (77 atoms): 6 s on one shared H100.", "rev-vdW-DF2 relaxation of a slab, 4 runs (76 to 77 atoms): 51 to 115 s each on 16 vCPUs (AMD EPYC, Intel Xeon).", "rev-vdW-DF2 single point on a slab, with a search for lower electronic states, 4 runs (76 to 77 atoms): 46 to 1,453 s each on 16 vCPUs (AMD EPYC, Intel Xeon).", "r²SCAN+rVV10 single point on a slab, with a search for lower electronic states, 2 runs (76 to 77 atoms): 208 to 380 s each on 16 vCPUs (AMD EPYC, Intel Xeon).", "optB88-vdW single point on a slab, with a search for lower electronic states, 2 runs (76 to 77 atoms): 71 to 211 s each on 16 vCPUs (AMD EPYC, Intel Xeon).", "RPBE single point on a slab, with a search for lower electronic states, 2 runs (76 to 77 atoms): 53 to 78 s each on 16 vCPUs (AMD EPYC).", "rev-vdW-DF2 force constants of an adsorbate by finite differences in the DFT code (77 atoms): 114 s on 16 vCPUs (AMD EPYC)."]}